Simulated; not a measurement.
{"formula": "Ba3ScTi2O8", "space_group": "P-3m1", "property": "electric field gradients and quadrupole couplings", "method": {"name": "r²SCAN+U (U = 1.4 eV on Ti)", "program": "dft", "known_error": "In our tests on 74 crystals, none a known magnet or with a U, 83 quadrupole couplings lay typically 10% from the measured ones, but small ones can be far off, and in four salts with nearly degenerate d orbitals Fe's Mössbauer splittings were mostly 1.6 to 3 times too large."}, "notes": ["The gradients are for atoms at rest. Vzz is the tensor's principal value of largest size. A coupling is the size of eQVzz/h, for the isotope's tabulated quadrupole moment Q (Stone, IAEA, INDC(NDS)-0833, 2021). A site's number counts its element's sites in the structure's order.", "The gradients are those of the magnetic state, whose order, uneven filling of the orbitals or slight distortion can give a site a gradient or an asymmetry that the structure's symmetry forbids. Where it makes a site's atoms differ, the largest is given. An NQR line leaves out the hyperfine field of that order, which would split it.", "The remaining notes are on the crystal's structure and ground state.", "r²SCAN+U can choose the wrong magnetic order, or give one to a crystal that really has none."], "caution": "Some of these results are doubtful; see the notes after them.", "structure": {"cell": {"a": 5.851, "c": 7.506}, "sites": [["Ba", "1a", 0, 0, 0], ["Ba", "2d", "1/3", "2/3", 0.3484], ["Sc", "1b", 0, 0, 0.5], ["Ti", "2d", "1/3", "2/3", 0.7819], ["O", "2d", "1/3", "2/3", 0.0197], ["O", "6i", 0.1665, 0.8335, 0.6756]], "relaxed_in": "r²SCAN+U (U = 1.4 eV on Ti)", "starting_structure": "a calculated one from the Alexandria database"}, "values": {"sites": {"Ba1": {"Vzz_1e21_V_per_m2": -13.6, "asymmetry": 0.0, "isotope": "137Ba", "quadrupole_coupling_size_MHz": 77.7, "highest_NQR_line_MHz": 38.8}, "Ba2": {"Vzz_1e21_V_per_m2": -6.76, "asymmetry": 0.0, "isotope": "137Ba", "quadrupole_coupling_size_MHz": 38.6, "highest_NQR_line_MHz": 19.3}, "Sc": {"Vzz_1e21_V_per_m2": -1.27, "asymmetry": 0.0, "Vzz_axis": "along c", "isotope": "45Sc", "quadrupole_coupling_size_MHz": 6.78, "highest_NQR_line_MHz": 1.45}, "Ti": {"Vzz_1e21_V_per_m2": -4.32, "asymmetry": 0.0, "isotope": "49Ti", "quadrupole_coupling_size_MHz": 25.8, "highest_NQR_line_MHz": 5.53}, "O1": {"Vzz_1e21_V_per_m2": -2.48, "asymmetry": 0.0, "isotope": "17O", "quadrupole_coupling_size_MHz": 1.53, "highest_NQR_line_MHz": 0.46}, "O2": {"Vzz_1e21_V_per_m2": -0.99, "asymmetry": 0.37, "isotope": "17O", "quadrupole_coupling_size_MHz": 0.613, "highest_NQR_line_MHz": 0.179}}}, "ground_state": {"method": "r²SCAN+U", "program": "dft", "energy_above_hull_meV_per_atom": 95, "magnetic_order": "ferromagnetic", "kind_of_order_is_decided_in_this_method": false}, "notes_on_the_results": {"notes": ["At Ba1, Ba2, Ti, O1 and O2, a coarser mesh of k-points may change the gradient by up to a quarter, or by 0.04 × 10²¹ V/m² where it is small.", "The remaining notes are on the crystal's structure and ground state.", "The lowest calculated mixture of competing phases rests on the fitted energy of Ti, with which that metal's compounds are usually off by 0.1 eV for each of its atoms, and seldom by over 0.3. Alloys and other metal-rich compounds of Ti are left out in r²SCAN+U, and one of them might lower the mixture.", "The magnetic order is undecided, since the lowest states are too close to rank with confidence.", "The Sc and Ti ions lie on a symmetry axis and, by a rough count from the net moment, may have their d level partly filled, and no run started from a Jahn–Teller distortion that alternates from ion to ion. So r²SCAN+U could have missed a gap that needs such a distortion, or an order of the orbitals or charges.", "The electrons with a U may settle in several states, and this is the lowest that a search found in this cell.", "The ground state's Fermi level lies about 0.5 eV above a gap of about 4.2 eV, with 1 electron between them for every 14 atoms.", "The crystal comes out as a metal with its U, which suits insulators: a U favours moments, and an order of charges or orbitals that would open a gap can be missed."]}, "run_times": {"this_property": ["r²SCAN+U single point with electric field gradients, 2 runs (14 atoms, spin-polarised): 24 s (525 k-points) and 42 s (972 k-points) on 16 vCPUs (AMD EPYC)."]}}